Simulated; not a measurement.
{"property": "capture of carriers at a defect's level", "host": "wurtzite GaN", "formula": "GaN", "space_group": "P6_3mc", "defect": "Al on a site of Ga next to Li on a site of Ga", "symbol": "Al_Ga–Li_Ga", "level": "(+1/0)", "series": ["Capture at the levels of Al_Ga–Li_Ga in wurtzite GaN", "Capture at the (+1/0) level of Al_Ga in wurtzite GaN, alone and with a neighbouring defect", "Capture at the (+1/0) level of Li_Ga in wurtzite GaN, alone and with a neighbouring defect"], "method": "Every value is calculated by DFT, and not measured, in our plane-wave PAW DFT code. Each is under its method's name: the screened hybrid HSE06; DD-r²SCAN, which is r²SCAN with a share of 1/ε∞ = 0.184 of unscreened exact exchange; the middle-range hybrid HISS; or plain r²SCAN, whose gap is too narrow. The cell has 156 sites, on r²SCAN's lattice, with one mean-value k-point and smooth cutoffs centred on 480 eV (HSE06 and HISS) and 510 eV (DD-r²SCAN and r²SCAN). Each charge's start came from a search of many sites, shapes and spins in r²SCAN and HSE06, on an earlier build. HSE06 relaxed those starts. To find two states that a downhill path joins, one charge's structure is then given the other charge and relaxed. Each method relaxed both states at those spins, and followed each along the line through the minima, with closed shells kept unpolarised. Lower electronic states were searched for at both minima's structures, and not at the other points. The points take a looser SCF tolerance than the default, which moved a test's energy by under 0.2 meV. Where the carrier leaves its orbital on the defect, the difference of the two curves is extended as a straight line. Levels have Kumagai and Oba's correction (Phys. Rev. B 89, 195205), and count from that method's own band edges. The ions beyond the cell are added, as a second vibration that a point charge displaces, to the relaxation energies, Huang–Rhys factors, light, barriers and cross-sections. Cross-sections follow Alkauskas, Yan and Van de Walle (Phys. Rev. B 90, 075202), on each method's anharmonic curves. All take HSE06's electron–phonon coupling with the bands within 26 meV of the edge, uncorrected for the cell's charge, and a point charge's Sommerfeld factor at HSE06's harmonic mean mass. That analysis is by our own code. There is no spin–orbit coupling, dispersion term, vibrational entropy or narrowing of the gap by vibrations.", "lab_check": {"result": "This kind missed most of the marks that were set before it was compared with measurements. Only its levels passed. The figures are HSE06's, mostly for Si, Ge and GaN, and no gate oxide or silicon nitride was checked.", "levels": "Passed in HSE06 and DD-r²SCAN, and missed in the other two. 55 of 57 were found, and missed by 0.13 eV on average (10% of the gap), and by up to 0.67. DD-r²SCAN's missed by 0.13, HISS's by 0.18 and r²SCAN's by 0.28. Differences within a host missed by 0.14 eV, which is 90% of their mean size, though those over 0.2 eV had the right sign in 93% of pairs. The only three in oxides (Ga₂O₃ and ZnO) were all about 0.4 eV too shallow (34 to 71% of their depth). HSE06's gaps of GaN and AlN are 8% too narrow, and the other hybrids' 5 to 16% too wide. Oxides' gaps may be further off.", "relaxation_energies": "Missed. 20 were too large by 0.17 eV on average (53% of the measured mean), as an offset and not a factor, and the other hybrids' were larger still. In GaN about 0.07 eV of that comes from how the measured ones are defined. Changes within a host were good to 28%, and those over 0.1 eV had the right sign in 96% of pairs. Ten phonon energies were 37% too low, largely as they leave out the ions beyond the cell.", "light": "Missed. All 16 energies were too low, by 0.45 eV on average (17%; DD-r²SCAN's missed by 12% and HISS's by 11%) and by up to 1.3 in ZnO, though changes over 0.2 eV within a host all had the right sign. Ten widths in GaN were within 11% on average, but their order was unreliable.", "cross_sections": "Missed badly. 30 of 44 got a value. The 16 that release under three times their relaxation energy were off by a median factor of 10, and by up to 10⁵. The other 14 were off by a median factor of about 6,000, and by up to 10¹⁰ or more, nearly all too low, as were all 7 at attractive centres.", "barriers": "Missed. The cross-sections' own had a value for only 11, which missed by 0.02 eV on average, or as much as their size. Of the 16 classical barriers on the curves, 8 were under 0.1 eV, and the rest were 0.12 to 2.3 eV. So a high barrier or a small cross-section here doesn't show that the real capture is slow."}, "known_error": "A random sample, of 69 levels of 25 defects, was repeated in HSE06 in a cell about twice as large, at one k-point. In gaps over 2 eV the levels moved by 0.3% of the gap on average, the relaxation energies by 1.5% of their mean and the barriers by 5% of theirs. In narrower gaps those were 1.3%, 7% and 27%, the last mostly in a few cases. Cross-sections typically moved under twofold, but at worst by over 10⁵ (in Ge). By the later, fuller set of those repeats, about one in nine distances between the minima, and one in seven Huang–Rhys factors, moved by 10% or more. Searching 26 crossings in all coordinates changed their barriers by about 20% of their mean, and lowered 5 by over 0.1 eV. In a small cell, VASP's HSE06 repeated 172 sums of the two relaxation energies to 0.3% of their mean in the wider gaps, and to 0.5% in the narrower. In one more it ended in another electronic state, and was 55% higher. A barrier that rests on an extended curve is rough. Searching 61 defects again, with three times the random moves, found a lower state at 7 of their 183 stable charges (4%).", "definitions": "Q is the mass-weighted distance along the straight line from the higher charge's minimum (x = 0) to the lower's (x = 1). A charge's relaxation energy is its energy at the other's structure above its own minimum. Its phonon energy is from the cell's curvature along Q about that minimum, and its Huang–Rhys factor counts the phonons in its relaxation. A barrier on the curves is the least classical energy at which the two states meet, with the carrier at its band's edge. Tunnelling or a crossing off the line can make a real activation energy far lower, and a repulsive centre's field adds to it. Marcus's is (released − λ)²/4λ, for the mean relaxation energy λ, where the two are within twofold. A capture is inverted if it releases more than the final charge's relaxation energy. Light's energies are vertical ones, between the level and that band's edge. They're given where they lie in the gap and both charges keep the carrier on the defect, and don't show that it glows. A width is at half height, for a Gaussian. It takes one vibration along the line for all those in the cell, and so is narrower than they would give wherever soft and stiff ones both take part. A cross-section is for direct capture by many phonons alone, into one final structure, and is the coefficient over √(3kT/m), with the density-of-states mass. It leaves out capture through excited or hydrogen-like states, other vibrations, Auger capture and light, so a real one can be far larger. The carrier is taken to be in its band, though many oxides trap holes by themselves. A host's atom between the sites, with an empty site beside it, has sometimes just swung aside by about 1 Å, with its bonds whole. A small v is a vacancy.", "notes_with_values_in_HSE06_unless_they_name_another_method": ["Some of these results are doubtful; see the notes after them."], "band_gap_eV": {"HSE06": 3.21, "DD-r²SCAN": 3.69, "HISS": 4.06, "r²SCAN": 2.36}, "level_above_valence_band_eV": {"HSE06": 0.05, "DD-r²SCAN": 0.32, "HISS": 0.41, "r²SCAN": -0.15}, "distance_between_the_minima_u½Å": {"HSE06": 1.76, "DD-r²SCAN": 1.85, "HISS": 1.96, "r²SCAN": 1.37}, "longest_move_of_an_atom_Å": {"HSE06": 0.16, "DD-r²SCAN": 0.16, "HISS": 0.16, "r²SCAN": 0.15}, "part_of_each_relaxation_energy_from_ions_beyond_the_cell_eV": 0.14, "states": [{"charge": 1, "net_spin_μB": 3, "structure_in_HSE06": "One Li lies on a 4-fold site of Ga, with 4 N at 1.95 to 2.22 Å. One Al lies on a 4-fold site of Ga, with 4 N at 1.86 to 1.91 Å. Those two atoms are 3.14 Å apart.", "relaxation_is_a_rough_one_from_an_extended_curve_in": "HSE06, DD-r²SCAN and r²SCAN", "relaxation_energy_eV": {"HSE06": 0.51, "DD-r²SCAN": 0.61, "HISS": 0.74, "r²SCAN": 0.24}, "phonon_energy_meV": {"HSE06": 33, "DD-r²SCAN": 34, "HISS": 36, "r²SCAN": 26}, "Huang_Rhys_factor": {"HSE06": 13.0, "DD-r²SCAN": 15.0, "HISS": 18.0, "r²SCAN": 5.2}}, {"charge": 0, "net_spin_μB": 2, "structure_in_HSE06": "One Li lies on a 4-fold site of Ga, with 4 N at 1.92 to 2.33 Å. One Al lies on a 4-fold site of Ga, with 4 N at 1.84 to 1.92 Å. Those two atoms are 3.17 Å apart.", "relaxation_energy_eV": {"HSE06": 0.53, "DD-r²SCAN": 0.64, "HISS": 0.83, "r²SCAN": 0.24}, "phonon_energy_meV": {"HSE06": 39, "DD-r²SCAN": 39, "HISS": 41, "r²SCAN": 38}, "Huang_Rhys_factor": {"HSE06": 12.0, "DD-r²SCAN": 14.0, "HISS": 18.0, "r²SCAN": 4.3}}], "electron_capture": {"reaction": "Al_Ga–Li_Ga(+1) + e⁻ → Al_Ga–Li_Ga(0)", "centre": "attractive", "energy_released_eV": {"HSE06": 3.16, "DD-r²SCAN": 3.37, "HISS": 3.65, "r²SCAN": 2.51}, "barrier_rests_on_an_extended_curve_in": "DD-r²SCAN, HISS and r²SCAN", "barrier_on_the_curves_eV": {"HSE06": "not found, as the level stops moving", "DD-r²SCAN": "over 2.5", "r²SCAN": "over 2.5"}, "Marcus's_barrier_eV": {"HSE06": "over 2.5", "DD-r²SCAN": "over 2.5", "HISS": "over 2.5", "r²SCAN": "over 2.5"}, "emitted_light_eV": {"HSE06": 2.63, "DD-r²SCAN": 2.72, "HISS": 2.81, "r²SCAN": 2.27}, "its_width_at_0_K_eV": {"HSE06": 0.3, "HISS": 0.45}, "doubts_on_the_cross_section": "The coupling along the line is very weak, as it is where symmetry forbids it, so other vibrations, or a band just past the edge, may carry the capture. An attractive centre often captures much faster through its hydrogen-like states.", "direct_multiphonon_cross_section_at_300_K_cm²": {"DD-r²SCAN": "under 1e-24", "HISS": "under 1e-24", "r²SCAN": "under 1e-24"}, "in_HSE06": {"coupling_eV_per_u½Å": 0.003, "coupling_taken_at": "Al_Ga–Li_Ga(+1)", "Sommerfeld_factor_at_300_K": 7.4}}, "hole_capture": {"reaction": "Al_Ga–Li_Ga(0) + h⁺ → Al_Ga–Li_Ga(+1)", "centre": "neutral", "energy_released_eV": {"HSE06": 0.05, "DD-r²SCAN": 0.32, "HISS": 0.41, "r²SCAN": -0.15}, "barrier_rests_on_an_extended_curve_in": "HSE06, DD-r²SCAN and r²SCAN", "barrier_on_the_curves_eV": {"DD-r²SCAN": 0.04, "HISS": 0.04}, "Marcus's_barrier_eV": {"HSE06": 0.11, "DD-r²SCAN": 0.04, "HISS": 0.05, "r²SCAN": 0.16}, "absorbed_light_that_frees_the_carrier_eV": {"HSE06": 0.58, "DD-r²SCAN": 0.97, "HISS": 1.24, "r²SCAN": 0.09}, "direct_multiphonon_cross_section_at_300_K_cm²": {"HSE06": 2.5e-16, "DD-r²SCAN": 6.8e-15, "HISS": 5.7e-15, "r²SCAN": 8.3e-18}, "its_range_among_the_hybrids_in_decades": 1.4, "in_HSE06": {"coupling_eV_per_u½Å": 0.051, "coupling_taken_at": "Al_Ga–Li_Ga(+1)", "Sommerfeld_factor_at_300_K": 1.0, "coefficient_at_300_K_cm³_per_s": 2.6e-09, "cross_section_cm²": {"150 K": 4.6e-17, "450 K": 5.5e-16}, "its_activation_energy_near_300_K_eV": 0.06}}, "agreement_between_methods": {"the_level_lies": {"in the gap's lower half": "HSE06, DD-r²SCAN and HISS", "outside the gap": "r²SCAN"}, "the_lower_barrier_on_the_curves_is": {"the hole's": "DD-r²SCAN, HISS and r²SCAN"}, "the_electron's_capture_is": {"inverted": "HSE06, DD-r²SCAN, HISS and r²SCAN"}, "the_hole's_capture_is": {"not inverted": "HSE06, DD-r²SCAN, HISS and r²SCAN"}, "range_of_λ_among_the_hybrids_as_percent_of_its_mean": 41}, "atoms_in_HSE06": {"orbital_that_takes_the_carrier": "By Löwdin's projections at x = 0.5 and one k-point, which can make like atoms differ, it has 47% on N6 (mostly p), 8% on N1 (mostly p) and 6% on N8 (mostly p), and 8% on the half of the atoms that is furthest from the defect.", "bonds_and_near_distances_that_change_most_Å_from_+1_to_0": ["N6–Li1 2.156 → 1.916", "N7–Li1 2.219 → 2.333", "N5–Li1 2.146 → 2.260", "N6–Ga3 1.955 → 1.889", "Ga1–N6 1.967 → 1.911", "N6–Ga2 1.954 → 1.901"], "columns": "atom | place at x = 0, in Å from the defect's middle | move to x = 1, in Å | moments at x = 0 and 1, in μB | Bader charges likewise", "nearest_atoms": ["Li1 | 0.79 1.36 -0.03 | -0.10 0.07 -0.08 | 0.08 0.04 | 0.89 0.88", "Al1 | -0.79 -1.36 0.03 | -0.01 -0.01 -0.01 | 0.01 0.00 | 2.48 2.48", "N1 | -0.81 0.39 -0.58 | -0.03 -0.03 -0.01 | 0.11 0.05 | -1.93 -1.96", "N2 | -2.33 -2.29 -0.58 | -0.01 -0.01 0.00 | 0.01 0.00 | -1.87 -1.87", "N3 | 0.77 -2.28 -0.58 | -0.01 0.00 0.00 | 0.00 0.00 | -1.87 -1.87", "N4 | -0.78 -1.39 1.94 | 0.00 -0.01 0.00 | 0.00 0.00 | -1.87 -1.87", "N5 | 2.58 0.36 -0.66 | 0.01 -0.01 -0.01 | 0.67 0.69 | -1.33 -1.30", "N6 | 0.82 3.42 -0.67 | 0.01 -0.14 0.06 | 0.68 0.05 | -1.32 -1.74", "N7 | 0.81 1.38 2.19 | 0.00 0.00 0.03 | 0.67 0.69 | -1.33 -1.30", "Ga1 | 0.81 3.23 -2.62 | 0.01 0.00 0.11 | 0.02 0.00 | 1.69 1.68", "Ga2 | -0.84 4.16 0.06 | 0.09 -0.04 -0.03 | 0.02 0.00 | 1.69 1.69", "Ga3 | 2.47 4.17 0.07 | -0.08 -0.02 -0.04 | 0.03 0.00 | 1.69 1.69", "N8 | 2.40 5.98 -0.60 | 0.01 0.01 0.01 | 0.06 0.00 | -1.66 -1.69"]}, "curves_in_HSE06": {"columns": "x | Q in u½Å | the cell's energy in eV above its own minimum, of Al_Ga–Li_Ga(+1) | of Al_Ga–Li_Ga(0). Brackets mark a point that the curve leaves out, as one charge's electrons are changing their state there or before it, and a dash one that wasn't obtained.", "points": ["-2.52 | -4.44 | 2.535 | –", "-1.83 | -3.23 | 1.391 | (1.933)", "-1.20 | -2.11 | 0.601 | (1.103)", "-0.61 | -1.07 | 0.153 | 0.625", "0.00 | 0.00 | 0.000 | 0.387", "0.25 | 0.44 | 0.024 | 0.263", "0.50 | 0.88 | 0.091 | 0.128", "0.75 | 1.32 | (0.171) | 0.034", "1.00 | 1.76 | (0.206) | 0.000", "1.52 | 2.68 | (0.387) | 0.159", "2.00 | 3.52 | (0.847) | 0.620", "2.47 | 4.35 | (1.641) | 1.419", "2.95 | 5.19 | (2.833) | 2.620"]}, "host_crystal": {"primitive_cell_Å": ["3.1839 0.0000 0.0000", "-1.5920 2.7574 0.0000", "0.0000 0.0000 5.1846"], "supercell_matrix": [[3, -1, 1], [-2, -3, 2], [1, -2, -2]], "nearest_image_Å": 12.6, "means_over_directions_in_r²SCAN": {"optical_permittivity": 5.43, "static_permittivity": 9.95, "mean_longitudinal_optical_phonon_meV": 91}, "masses_of_one_band_and_valley_in_HSE06": {"electron": {"density_of_states": 0.2, "harmonic_mean": 0.2}, "hole": {"density_of_states": 1.4, "harmonic_mean": 0.51}}}, "notes_on_the_results": {"notes_with_values_in_HSE06_unless_they_name_another_method": ["The search for starts, in HSE06 or r²SCAN, met a state well under its own lowest Al_Ga–Li_Ga(+1), at this charge or another, in which the host had rearranged further or another defect had formed. That state wasn't taken as a start.", "In the search for starts Al_Ga–Li_Ga(+1) had another spin within 0.1 eV, so its spin is undecided.", "In HSE06 the level stops moving along the line before it reaches the conduction band. An excited state, which an extended curve may follow, or other motions could still take it there, so this doesn't show that electrons are captured slowly.", "In HSE06 the carrier moves to other atoms on the way to the conduction band, and the curves follow it. Its first orbital might still reach the band.", "In DD-r²SCAN and r²SCAN the carrier changes its orbital on the defect between the minima. The curves keep to one orbital, so barriers beyond that change are less sure.", "In r²SCAN the level lies outside the gap, so one of the two charges would give up its carrier to a band."]}, "run_times": ["HSE06 relaxation and search for lower electronic states in our DFT code, 3 runs (156 atoms): 24 to 50 s each on one H100.", "HSE06 in our DFT code: both charges' relaxations, the points of both curves, and the searches for lower electronic states (156 atoms): 262 s on one H100.", "HSE06 relaxation of the perfect supercell, and band edges in the primitive cell, in our DFT code (156 atoms): 19 s on one H200.", "HSE06 electron–phonon couplings with the band edges in our DFT code (156 atoms): 86 s on one H100.", "DD-r²SCAN in our DFT code: both charges' relaxations, the points of both curves, and the searches for lower electronic states (156 atoms): 285 s on one H100.", "DD-r²SCAN relaxation of the perfect supercell, and band edges in the primitive cell, in our DFT code (156 atoms): 17 s on one H200.", "HISS in our DFT code: both charges' relaxations, the points of both curves, and the searches for lower electronic states (156 atoms): 272 s on one H100.", "HISS relaxation of the perfect supercell, and band edges in the primitive cell, in our DFT code (156 atoms): 28 s on one H200.", "r²SCAN in our DFT code: both charges' relaxations, the points of both curves, and the searches for lower electronic states (156 atoms): 1,262 s on 32 vCPUs (AMD EPYC 9755).", "r²SCAN relaxation of the perfect supercell, and band edges in the primitive cell, in our DFT code (156 atoms): 12 s on one H200."]}